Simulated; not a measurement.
{"formula": "CdH2P2O7", "space_group": "C2/c", "property": "relaxed structure and formation energy", "method": {"name": "r²SCAN", "program": "dft", "known_error": "On oxides and halides in our tests, it missed measured formation enthalpies by 0.07 eV per atom and volumes by 1% on average. Its competing phases and elements may have used any of our builds. Put on one zero, their energies agreed within 0.13 meV per atom in nine of ten, but about one magnetic run in fifty ended in another state."}, "notes": ["A learned potential took the relaxation's first steps, and DFT finished it. No distortion of lower symmetry was looked for, except any that an order of spins or orbitals brings, so the crystal may be unstable against one.", "The hull is built from a list of measured and predicted phases of these elements, in the same method. Most of those were relaxed by a learned potential and then loosely by DFT, which in a few left the potential's cell as it was.", "A label such as O1 counts that element's sites, in the structure's order.", "The formation energy is relative to hcp Cd, H₂ molecules, black P (measured enthalpies usually start from red P or else from white P, which lies higher) and O₂ molecules.", "Our list of phases has no other structure of this formula, so none was compared.", "The gap in r²SCAN is typically 20 to 30% too narrow, by our tests."], "values": {"formation_energy_eV_per_atom": -1.919, "energy_above_hull_meV_per_atom": 0, "cohesive_energy_eV_per_atom": 4.62, "band_gap_eV": 5.28, "gap_is_direct": true, "least_direct_gap_eV": 5.28, "density_g_per_cm3": 3.5, "volume_Å3_per_atom": 11.4, "magnetic_order": "none", "dimensions_of_bonding": 3, "is_polar": false, "nearest_neighbours_Å": {"H–O": 1.01, "P–O": 1.48, "Cd–O": 2.19}, "neighbours": {"Cd": "6 O (2 at 2.19, 2 at 2.28 and 2 at 2.41 Å) [CdO₆ octahedron, angles 83 to 97°]", "H": "1 O at 1.01 Å, facing 1 O at 1.57 Å (O–H···O 174°)", "P": "4 O at 1.48 to 1.61 Å", "O1": "2 P at 1.61 Å (126° apart)", "O2 and O4": "1 P at 1.48 to 1.51 Å and 1 Cd at 2.19 to 2.28 Å (P–O–Cd 127 to 170°)", "O3": "1 H at 1.01 Å, 1 P at 1.59 Å and 1 Cd at 2.41 Å (P–O–Cd 128°)"}, "lowest_mixture_of_other_formulas": [{"formula": "H3PO4", "space_group": "P2_1/c", "share_of_atoms": 0.444, "formation_energy_eV_per_atom": -1.61, "structure_is_from": "the Materials Project"}, {"formula": "Cd2P2O7", "space_group": "P-1", "share_of_atoms": 0.306, "formation_energy_eV_per_atom": -2.128, "structure_is_from": "the Materials Project"}, {"formula": "CdP2O6", "space_group": "Pbca", "share_of_atoms": 0.25, "formation_energy_eV_per_atom": -2.176, "structure_is_from": "the Materials Project"}], "energy_above_that_mixture_meV_per_atom": -9}, "structure": {"cell": {"a": 7.239, "b": 8.055, "c": 9.56, "beta": 100.89}, "sites": [["Cd", "4a", 0, 0, 0], ["H", "8f", 0.2083, 0.2922, 0.1481], ["P", "8f", 0.165, 0.3838, 0.6869], ["O", "4e", 0, 0.5261, 0.25], ["O", "8f", 0.0893, 0.2389, 0.599], ["O", "8f", 0.1885, 0.1732, 0.1767], ["O", "8f", 0.2453, 0.0224, 0.8823]], "relaxed_in": "r²SCAN", "before_relaxation": {"source": "a guess, made by putting other elements into another crystal's structure, and relaxing or resizing it with learned potentials", "space_group": "C2/c", "cell": {"a": 7.275, "b": 8.02, "c": 9.651, "beta": 100.54}, "sites": [["Cd", "4a", 0, 0, 0], ["H", "8f", 0.2095, 0.2954, 0.1479], ["P", "8f", 0.1675, 0.3814, 0.6892], ["O", "4e", 0, 0.5297, 0.25], ["O", "8f", 0.0966, 0.2347, 0.6022], ["O", "8f", 0.1887, 0.175, 0.175], ["O", "8f", 0.2434, 0.0209, 0.8797]]}}, "notes_on_the_results": {"notes": ["Through its 6 O, Cd shares corners with 6 P. Through its 4 O, P shares corners with 3 Cd and 1 P (P–O–P 126°).", "The relaxed crystal is itself among the listed phases, one built by analogy with a form of MnH₂P₂O₇.", "No moments survive from a start with parallel spins.", "The band gap is direct, at Γ."]}, "run_times": {"relaxation_and_ground_state": ["The learned potential PET-MAD, first guess at the structure, which DFT may not use (24 atoms): 26 s on 4 vCPUs (AMD EPYC).", "r²SCAN single point, 2 runs (24 atoms): 9 s (45 k-points, spin-polarised) and 11 s (147 k-points) on 16 vCPUs (Intel Xeon).", "r²SCAN relaxation (24 atoms, 45 k-points, 8 steps): 19 s on 16 vCPUs (Intel Xeon).", "r²SCAN single point with band energies (24 atoms, 45 k-points, bands at 87 k-points): 10 s on 16 vCPUs (Intel Xeon).", "r²SCAN single point with band energies (24 atoms, 45 k-points, bands at 5 k-points): 18 s on 4 vCPUs (Intel Xeon).", "Together these used 16 vCPU-minutes."]}}